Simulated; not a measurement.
{"formula": "CaEuCu2Sb2", "space_group": "P-3m1", "property": "optical response and colour of a metal", "method": {"name": "r²SCAN", "program": "dft", "known_error": "In our tests on 21 metals, its reflectance near 633 nm missed the measured one by 4 percentage points in the median, but by 19 to 28 in copper, TiN and AuAl₂, and in an earlier test by 38 in VN."}, "notes": ["The spectrum is that of independent particles, without local fields or spin–orbit coupling. The free electrons' damping isn't calculated, but taken as 0.1 eV. The transitions between bands are smeared by 0.1 eV, and their lifetimes, which would smooth peaks and dips, are left out.", "A reflectance is a flat surface's at normal incidence, and the colour is that of its mirror reflection in daylight. They and ε are means over polarisations. The film is free-standing and has that mean ε, and the sunlight is AM1.5G. The sphere is far smaller than the wavelength, and a value for a range is a mean over photon energy.", "r²SCAN puts the filled d bands of Cu too high, so any transitions from them begin too low, in a true metal by some tenths of an eV. These are the figures of the magnetic order that is given, and can change much with that order. The plasma energy and colour can be far off if the moments are false. r²SCAN misplaces the f levels of Eu, so the transitions from or to them are unreliable.", "The lowest plasmon is taken as the first energy at which ε₁ rises through zero with an ε₂ under 2, or under 5 if that zero is sharp. The strongest peak of energy loss can lie far higher. Over 8 eV ε₁ often grazes zero, so the plasmon can be many eV wide, and another zero could have counted. Its energy hasn't been tested against measurement.", "The remaining notes are on the crystal's structure and ground state.", "r²SCAN puts Eu's filled 4f levels too high, which narrows the gap of a compound of divalent Eu or closes it, and its volume can be 5% too small.", "r²SCAN can choose the wrong magnetic order in a metal."], "caution": "The crystal's structure or ground state is in some doubt; see the notes after the results.", "values": {"unscreened_plasma_energy_of_free_electrons_eV": 1.35, "least_unscreened_plasma_energy_over_polarisations_eV": 0.65, "polarisation_of_plasmon_and_onset": "across c", "lowest_plasmon_eV": 12.89, "interband_onset_eV": null, "reflectance_percent": {"450 nm": 50, "550 nm": 53, "633 nm": 48, "650 nm": 47}, "permittivity_at_633_nm": {"ε1": 23, "ε2": 16}, "interband_ε2": {"0.5 eV": 7.2, "0.75 eV": 7.4, "1 eV": 4.4, "1.25 eV": 2.0, "1.5 eV": 2.9, "2 eV": 18, "3 eV": 10, "5 eV": 7.2}, "colour_CIELAB": {"L*": 77, "a*": -4, "b*": 2, "C*": 5}, "sunlight_absorbed_by_an_opaque_piece_percent": 58, "daylight_through_a_10_nm_film_percent": 18, "width_of_hyperbolic_range_eV": 0.0, "absorption_of_a_small_sphere_in_water_um2_per_um3": {"400 to 700 nm": 13, "700 to 1350 nm": 1.4}, "mean_interband_ε2_from_800_to_2500_nm": 4.5}, "structure": {"cell": {"a": 4.449, "c": 8.402}, "sites": [["Ca", "1a", 0, 0, 0], ["Eu", "1b", 0, 0, 0.5], ["Cu", "2d", "1/3", "2/3", 0.2446], ["Sb", "2d", "1/3", "2/3", 0.7551]], "relaxed_in": "r²SCAN", "starting_structure": "a calculated one from the Open Quantum Materials Database"}, "ground_state": {"method": "r²SCAN", "program": "dft", "energy_above_hull_meV_per_atom": 0, "magnetic_order": "ferromagnetic", "kind_of_order_is_decided_in_this_method": false}, "notes_on_the_results": {"notes": ["The free electrons' plasma energy is 1.35 eV (1.6 across c and 0.6 along c). The plasmon is given for light polarised across c, where the crystal conducts best. That polarisation's ε₁ first rises through zero at 0.39 eV, but with an ε₂ of 14 that is too damped to count as a plasmon. The lowest zero that is sharp, or has little loss, is the plasmon at 12.89 eV.", "Up to 8 eV, the mean ε₂ of the transitions between bands has local peaks of 26 at 2.3 eV, 10 at 4.1 eV and 7.3 at 6.0 eV. For light polarised across c, the ε₂ of the transitions between bands is already over 1 at 0.3 eV, the lowest energy that is looked at, so no onset is given. A clear window, in which it stays under 1 just above the plasmon, is looked for only where the plasmon lies under 5 eV.", "At 633 nm, depending on the polarisation, it reflects 49% across c and 46% along c, a contrast of 4 points by the unrounded values.", "The absorption of a small sphere of it in water has no strong, clear peak between 0.5 and 5 eV, but rises to 60 μm² per μm³ by 5 eV. The sphere's plasmon needs ε₁ near −3.5 and a small ε₂.", "From 4.31 eV to 5.99 eV, ε₁ is negative for one polarisation and positive for another, and that is the widest of several such stretches. But to count as hyperbolic it has to be larger in size than ε₂ in both, and no such range is 0.05 eV wide. Within that stretch it comes nearest at 5.28 eV, where ε is −2.0 + 6.9i across c and 2.3 + 4.5i along c.", "The remaining notes are on the crystal's structure and ground state.", "The magnetic order is undecided, since the lowest states are too close to rank with confidence.", "Spin–orbit coupling takes the ground state's density of states at the Fermi level from 0.14 to 0.31 per eV per atom."]}, "run_times": {"this_property": ["r²SCAN single point with independent-particle optics (6 atoms, 726 k-points, 110 bands, k·p interpolation between the k-points, spin-polarised): 3.1 min on 4 vCPUs (Intel Xeon)."]}}